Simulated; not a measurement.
{"formula": "K2LaSmSe4", "space_group": "P2/m", "property": "effective masses", "method": {"name": "r²SCAN+rVV10 without spin–orbit coupling or phonons, as the bare bands' conductivity masses, averaged over each edge's carriers at 300 K", "program": "Our DFT code and BoltzTraP2 26.3.1", "known_error": "We have no test with 4f electrons in the core, and in our tests against HSE06 with spin–orbit coupling, r²SCAN's mean masses were 8% off for the electrons of 12 semiconductors and 13% off for the holes of nine, which were mostly too light."}, "notes": ["A carrier's mass is the harmonic mean over directions.", "The distance to the next band is the least at one k-point, among the states within 0.1 eV of the edge.", "Real 4f levels, which are left out, can lie within the gap, and then take the place of a band edge.", "Coordinates of k are in the reciprocal axes of the conventional cell.", "The remaining notes are on the crystal's structure and ground state.", "Sm is calculated as trivalent, with its 4f electrons held in the core, so their moment and levels are left out. Its PAW file is pslibrary's, regenerated with an added f projector that was set by agreement with VASP.", "Sm's empty 4f level may really lie below the conduction band, and narrow the gap.", "The gap in r²SCAN+rVV10 is usually too narrow, unless a real 4f level lies inside it."], "structure": {"cell": {"a": 7.51, "b": 4.333, "c": 7.957, "beta": 108.33}, "sites": [["K", "1a", 0, 0, 0], ["K", "1e", 0.5, 0.5, 0], ["La", "1f", 0, 0.5, 0.5], ["Sm", "1g", 0.5, 0, 0.5], ["Se", "2m", 0.2453, 0, 0.7151], ["Se", "2n", 0.2688, 0.5, 0.2876]], "relaxed_in": "r²SCAN+rVV10", "starting_structure": "a calculated one from the Alexandria database"}, "values": {"electron_mass_mₑ": 0.62, "electron_masses_by_direction_mₑ": {"at 10° from a": 0.55, "along b": 0.58, "at 10° from the normal to the ab plane": 0.78}, "electron_density_of_states_mass_mₑ": 0.87, "effective_density_of_conduction_states_at_300_K_per_cm3": 2e+19, "conduction_bottom_at": "zone-boundary point k = (0.5, 0.5, −0.5)", "distance_to_the_next_conduction_band_eV": 0.05, "hole_mass_mₑ": 0.92, "hole_masses_by_direction_mₑ": {"along a": 0.67, "along b": 0.71, "normal to the ab plane": 2.9}, "hole_density_of_states_mass_mₑ": 1.5, "effective_density_of_valence_states_at_300_K_per_cm3": 4.5e+19, "valence_top_at": "Γ", "distance_to_the_next_valence_band_eV": 0.0}, "ground_state": {"method": "r²SCAN+rVV10", "program": "our DFT code", "energy_above_hull_meV_per_atom": 4, "magnetic_order_without_4f_moments": "none"}, "run_times": {"this_property": ["Our DFT code, r²SCAN+rVV10 single point with band energies, 5 runs (8 atoms, 36 k-points): from 7 s (bands at 72 k-points) to 26 s (bands at 320 k-points) on 16 vCPUs (Intel Xeon), summing to 80 s.", "BoltzTraP2, band interpolation and Boltzmann transport (8 atoms, 6 bands, 578 irreducible k-points): 6 s on 4 vCPUs (AMD EPYC).", "Together these used 22 vCPU-minutes."]}}